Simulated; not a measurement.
{"material": "amorphous Ge₂₅Se₅₅Te₂₀", "nominal_atomic_percent": {"Ge": 25.0, "Se": 55.0, "Te": 20.0}, "how_its_cells_were_made": "A learned potential (a NEP) cooled 6 melts of about 100 atoms (starting temperature 1200 K) at 0.7 K/ps, under 0.3 GPa, and another, PET-MAD, annealed them. VASP, in r²SCAN+rVV10 without spin, then relaxed each glass's atoms and volume at 0 K. The melts were cooled under a load, which was chosen to bring six trial glasses near their measured densities. So fast a quench leaves more disorder than a real glass has, and the composition may really crystallise or unmix.", "cell": "Number 3 of 6. One cell's values scatter about the glass's.", "atoms_in_the_cell": {"Ge": 25, "Se": 55, "Te": 20}, "structure": {"method": "A learned potential's quench, last relaxed in r²SCAN+rVV10 by our DFT code.", "cubic_cell_side_angstrom": 14.891, "positions_angstrom": {"Ge": [[1.68, 11.86, 7.91], [7.74, 3.86, 7.54], [11.56, 13.27, 0.32], [9.81, 12.69, 9.13], [10.91, 14.77, 6.62], [6.11, 1.23, 1.45], [1.06, 1.58, 13.95], [5.6, 8.17, 14.05], [9.76, 6.01, 3.69], [3.81, 11.71, 4.97], [4.38, 0.15, 3.74], [10.03, 11.28, 12.28], [0.78, 4.15, 1.64], [10.44, 3.36, 6.08], [7.9, 5.84, 12.82], [1.85, 5.47, 9.04], [10.4, 7.39, 11.35], [0.87, 8.37, 7.1], [1.04, 14.09, 4.85], [14.08, 0.48, 1.98], [4.12, 3.96, 7.68], [13.82, 6.91, 10.58], [10.16, 9.05, 3.94], [9.95, 11.79, 5.16], [7.92, 2.1, 13.97]], "Se": [[6.28, 11.7, 13.82], [2.31, 3.35, 0.05], [11.9, 10.49, 4.61], [5.81, 5.78, 13.87], [9.49, 10.64, 14.5], [9.24, 12.83, 0.48], [10.0, 14.07, 4.52], [12.2, 1.85, 6.57], [8.32, 12.27, 10.97], [13.94, 2.47, 13.07], [2.46, 0.7, 12.23], [11.18, 9.77, 10.93], [5.06, 13.66, 5.53], [6.07, 9.38, 12.05], [5.53, 2.22, 3.54], [4.97, 14.06, 1.65], [13.07, 11.65, 1.01], [2.22, 1.08, 4.05], [9.37, 7.52, 13.58], [11.93, 0.61, 0.98], [12.48, 6.45, 12.46], [1.31, 14.11, 7.21], [1.97, 4.59, 6.84], [14.85, 4.83, 10.27], [12.5, 13.04, 6.96], [5.58, 2.37, 14.31], [12.56, 7.73, 8.73], [1.56, 12.68, 10.18], [10.69, 7.61, 2.17], [4.38, 1.65, 7.19], [5.37, 7.54, 10.61], [9.87, 4.86, 7.85], [11.66, 13.23, 12.69], [2.32, 8.36, 5.2], [0.9, 14.59, 0.55], [9.46, 7.45, 5.56], [8.49, 1.25, 1.24], [8.02, 0.31, 12.41], [13.71, 14.17, 4.0], [1.69, 12.04, 3.94], [8.48, 10.71, 3.61], [8.34, 2.29, 5.84], [0.39, 8.59, 11.5], [11.38, 4.33, 4.14], [3.76, 4.44, 9.98], [2.3, 5.12, 3.17], [9.17, 14.8, 8.22], [6.93, 3.08, 9.66], [14.72, 10.47, 7.43], [13.87, 1.02, 11.18], [14.18, 2.7, 2.82], [2.16, 7.84, 9.05], [9.28, 3.93, 13.35], [7.02, 8.75, 1.02], [3.69, 10.78, 7.21]], "Te": [[13.61, 5.67, 1.18], [12.44, 12.9, 9.49], [2.58, 11.11, 11.91], [5.73, 0.84, 9.22], [14.7, 8.19, 0.99], [9.03, 10.93, 7.42], [0.64, 6.95, 3.88], [13.78, 6.75, 6.66], [5.05, 10.38, 3.09], [7.75, 4.94, 2.47], [7.59, 6.37, 10.23], [1.23, 1.68, 10.23], [6.17, 7.15, 2.81], [13.6, 9.13, 13.4], [2.96, 10.49, 1.19], [3.12, 8.08, 14.81], [5.92, 5.46, 6.58], [0.11, 11.57, 13.95], [4.57, 13.02, 12.6], [10.47, 0.53, 11.93]]}}, "density": {"method": "The volume that VASP's r²SCAN+rVV10 gave after the learned potential's quench.", "known_error": "It was about 4% under the measured density in 32 chalcogenide glasses and films.", "g_per_cm3": 4.38}, "thermal_conductivity": {"method": "Calculated by the harmonic theory of Allen and Feldman, in r²SCAN+rVV10 without spin, by our plane-wave PAW DFT code. That relaxed the cell's atoms again at its volume, to 0.003 eV/Å, and found its force constants by perturbation theory, at 300 eV and Γ. They were interpolated to 4×4×4 wavevectors, with the long-ranged forces of the Born charges. A mode's diffusivity sums its couplings to the others by the heat flux, and we gave that sum's delta function a Gaussian's standard deviation of 0.36 meV, which is four spacings of the lower half of the modes. The modes have Bose–Einstein statistics, and the structure is frozen at every temperature. Anharmonicity, the long free paths of sound waves, any electrons' heat and a film's interfaces are left out.", "known_error": "It usually reads low, and it failed its check on changes. For about 35 chalcogenide glasses and films at room temperature, it gave a median of about 0.75 of the measured value, and 0.6 to 1.15 for eight in ten. Most bulk selenides read about 0.7, as did Ge₂Sb₂Te₅, the best-measured film, while one laboratory's films and two Te-rich glasses mostly read high. It followed the changes among bulk Ge–Ga–Se glasses, but among like tellurides it did worse than assuming none. Other temperatures are unchecked, and many such glasses soften or crystallise below 600 K.", "at_300_k_w_per_m_k": 0.133, "along_x_y_and_z_at_300_k_w_per_m_k": [0.104, 0.165, 0.131], "by_temperature_w_per_m_k": {"100 K": 0.121, "150 K": 0.128, "200 K": 0.131, "250 K": 0.132, "300 K": 0.133, "400 K": 0.134, "500 K": 0.135, "600 K": 0.135}}, "dielectric_response": {"method": "Perturbation theory in r²SCAN+rVV10 by our DFT code, on one shifted k-point, with the ions' part from the harmonic modes at Γ. One soft mode can dominate that part in a cell.", "known_error": "These weren't checked against measurements, and defect levels in a quenched cell's gap can inflate them. In 99 chalcogenide cells the electronic constant was a median 6% above that of a method in VASP, and the static one 9%. In this cell, the program warned that the k-points may be too few for this response.", "electronic_dielectric_constant": 7.93, "static_dielectric_constant": 12.0, "mean_born_charges_e": {"Ge": 2.43, "Se": -1.18, "Te": 0.21}}, "run_times": ["r²SCAN+rVV10 relaxation, perturbation theory with a field and Allen–Feldman sums in our DFT code (100 atoms): 2,793 s on 16 vCPUs (AMD EPYC)."]}